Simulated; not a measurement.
{"formula": "Li2TaNbO4", "space_group": "P-6m2", "property": "spin–orbit splittings at the band edges", "method": {"name": "r²SCAN with spin–orbit coupling", "program": "dft", "known_error": "In our tests on 11 semiconductors with no atom heavier than tellurium, r²SCAN's split-off energies were typically 5% under the measured ones (in Carrier and Wei, arXiv:cond-mat/0403409), while its gaps are usually too narrow, and its spin splittings have had only one test against measurement (Sakano et al., arXiv:1205.3005)."}, "notes": ["The bands, and so the gap, were made self-consistent with spin–orbit coupling, with no atom moved.", "The remaining notes are on the crystal's structure and ground state.", "The gap in r²SCAN is typically 20 to 30% too narrow, by our tests."], "structure": {"cell": {"a": 2.897, "c": 10.46}, "sites": [["Li", "2g", 0, 0, 0.2504], ["Ta", "1c", "1/3", "2/3", 0], ["Nb", "1f", "2/3", "1/3", 0.5], ["O", "2h", "1/3", "2/3", 0.3733], ["O", "2i", "2/3", "1/3", 0.1274]], "relaxed_in": "r²SCAN", "starting_structure": "a calculated one from the Open Quantum Materials Database"}, "values": {"r²SCAN_gap_without_the_coupling_eV": 1.69, "r²SCAN_gap_with_the_coupling_eV": 1.64, "valence_top_at": "Γ", "conduction_bottom_at": "Γ", "valence_spin_splitting_meV": 0, "valence_spin_splitting_coefficient_α_eV_Å": "under 0.05", "conduction_spin_splitting_meV": 0, "conduction_spin_splitting_coefficient_α_eV_Å": "under 0.05"}, "ground_state": {"method": "r²SCAN", "program": "dft", "energy_above_hull_meV_per_atom": 0, "magnetic_order": "none"}, "notes_on_the_results": {"notes": ["Without the coupling, neither edge is a threefold level that lies clear of the other bands, so no split-off energy is given.", "Spins at the valence edge: the band's two branches lie within 1 meV of each other. Near Γ they have no splitting that is linear in k, or one with a coefficient under 0.05 eV Å.", "Spins at the conduction edge: the band's two branches lie within 1 meV of each other. Near Γ they have no splitting that is linear in k, or one with a coefficient under 0.05 eV Å."]}, "run_times": {"this_property": ["r²SCAN+SOC single point with band energies (8 atoms, 192 k-points, with a search for the band edges over many further k-points): 10 s on 16 vCPUs (AMD EPYC)."]}}